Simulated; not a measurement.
{"formula": "Rb5KBi2", "space_group": "P-6m2", "property": "orbital make-up of the electronic states", "method": {"name": "r²SCAN+rVV10, with Löwdin's projections of the states", "program": "our DFT code", "known_error": "In our tests on 61 crystals, our DFT code and VASP agreed within 0.05 eV on a centre and 1 point on a share nine times in ten, but another choice of orbitals often changes a share by 10 to 60% of itself, and typically moves a centre by 0.1 eV, or by 0.3 for an early metal's d and 0.7 for a metal's p."}, "notes": ["Our DFT code projects the states on free atoms' orbitals, made orthogonal by Löwdin's method, and our own script averages over energy, so counts and shares are approximate.", "A shell's centre is the mean energy of the middle 80% of its filled states, over all its element's atoms, and its marks are the means around their 10% and 90% points. Its count includes its share of the bonds, so a formally empty shell has one too.", "Energies are from the valence-band top, and states are counted down to −17 eV. A shell may have gaps between its marks, so its centre is a mean and needn't be a level. Weight in a distant band can pull a mark far out, and the centre too.", "The shares of the highest filled and the lowest empty state are means over any states that are degenerate with them. Those within 0.3 eV can differ, since a flatter band nearby can outweigh that state.", "These states are calculated without spin–orbit coupling, which would split Bi 6p and Rb 4p, and could mix or swap the make-up of the band edges.", "The remaining notes are on the crystal's structure and ground state.", "Without spin–orbit coupling, the gap in r²SCAN+rVV10 of a compound of Pb, Bi or Po can be far wider than the real one, as it is in PbTe and Bi₂Te₃.", "With spin–orbit coupling a gap in r²SCAN+rVV10 is usually too narrow, so it needn't be nearer the real one than the gap without."], "caution": "Some of these results are doubtful; see the notes after them.", "structure": {"cell": {"a": 6.319, "c": 11.354}, "sites": [["Rb", "1a", 0, 0, 0], ["Rb", "2h", "1/3", "2/3", 0.3335], ["Rb", "2i", "2/3", "1/3", 0.1664], ["K", "1b", 0, 0, 0.5], ["Bi", "1c", "1/3", "2/3", 0], ["Bi", "1f", "2/3", "1/3", 0.5]], "relaxed_in": "r²SCAN+rVV10", "starting_structure": "a calculated one from the Open Quantum Materials Database"}, "values": {"filled_shells": {"Rb 4p": {"electrons_per_atom": 6.0, "centre_eV": -12.36, "lower_mark_eV": -12.6, "upper_mark_eV": -12.1}, "K 3p": {"electrons_per_atom": 6.0, "centre_eV": -15.0, "lower_mark_eV": -15.1, "upper_mark_eV": -14.9}, "Bi 6s": {"electrons_per_atom": 1.8, "centre_eV": -9.01, "lower_mark_eV": -9.1, "upper_mark_eV": -8.9}, "Bi 6p": {"electrons_per_atom": 4.7, "centre_eV": -0.41, "lower_mark_eV": -0.9, "upper_mark_eV": -0.1}}, "shares_within_0.3_eV_of_the_valence_band_top_percent": {"Bi 6p": 91, "the rest": 9}, "shares_within_0.3_eV_of_the_conduction_band_bottom_percent": {"Bi 6p": 16, "Bi 6s": 14, "the rest": 71}, "shares_of_the_highest_filled_state_percent": {"Bi 6p": 94, "the rest": 6}, "shares_of_the_lowest_empty_state_percent": {"Bi 6s": 17, "the rest": 83}}, "ground_state": {"method": "r²SCAN+rVV10", "program": "our DFT code", "energy_above_hull_meV_per_atom": 4, "magnetic_order": "none"}, "notes_on_the_results": {"notes": ["The highest energy at which Rb 4p holds most of the states is −11.98 eV, and the next band begins 2.80 eV above that. The highest energy at which K 3p holds most of the states is −14.93 eV, and the next band begins 2.25 eV above that.", "At the conduction-band bottom the band is so light that few k-points lie near it, so the shares within 0.3 eV of it may be off by 10 points.", "The rest of the states lies in shells that aren't named, such as most elements' outer s, or in no orbital, as between the atoms. At the conduction-band bottom it is so large that the named shells are a poor description. Most metals' empty p shells aren't projected on, so their neighbours' counts and shares take in part of that weight.", "The remaining notes are on the crystal's structure and ground state.", "Spin–orbit coupling takes the ground state's density of states at the Fermi level from 0.00 to 0.84 per eV per atom."]}, "run_times": {"this_property": ["Our DFT code, r²SCAN+rVV10 single point with density of states (8 atoms, 108 k-points, 500-point k-mesh for the density of states): 26 s on 16 vCPUs (Intel Xeon)."]}}